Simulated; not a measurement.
{"formula": "TiGaSb", "space_group": "P4/nmm", "property": "relaxed structure and formation energy", "method": {"name": "r²SCAN", "program": "dft", "known_error": "On compounds other than oxides and halides in our tests, it missed measured formation enthalpies by 0.06 eV per atom and volumes by 1.6% on average. Its competing phases and elements may have used any of our builds. Put on one zero, their energies agreed within 0.13 meV per atom in nine of ten, but about one magnetic run in fifty ended in another state."}, "notes": ["A learned potential took the relaxation's first steps, and DFT finished it. No distortion of lower symmetry was looked for, except any that an order of spins or orbitals brings, so the crystal may be unstable against one.", "The values with spin–orbit coupling rest on a further run, with no atom moved and the spins started along c. All the others leave it out.", "The hull is built from a list of measured and predicted phases of these elements, in the same method. Most of those were relaxed by a learned potential and then loosely by DFT, which in a few left the potential's cell as it was.", "In our tests the cohesive energies of 22 transition metals missed by 0.4 eV per atom on average, and a compound carries its elements' errors in proportion.", "The states at the Fermi level are averaged over about 0.1 eV.", "The formation energy is relative to ω-Ti (lower in r²SCAN than its usual form), α-Ga and rhombohedral Sb.", "Our list of phases has no other structure of this formula, so none was compared."], "caution": "Some of these results are doubtful; see the notes after them.", "structure": {"origin_choice": 2, "cell": {"a": 3.773, "c": 8.12}, "sites": [["Ti", "2c", 0.25, 0.25, 0.2627], ["Ga", "2a", 0.75, 0.25, 0], ["Sb", "2c", 0.25, 0.25, 0.6366]], "relaxed_in": "r²SCAN", "before_relaxation": {"source": "a calculated one from the Alexandria database", "space_group": "P4/nmm", "origin_choice": 2, "cell": {"a": 3.79, "c": 8.131}, "sites": [["Ti", "2c", 0.25, 0.25, 0.2638], ["Ga", "2a", 0.75, 0.25, 0], ["Sb", "2c", 0.25, 0.25, 0.6348]]}}, "values": {"formation_energy_eV_per_atom": -0.344, "energy_above_hull_meV_per_atom": 127, "cohesive_energy_eV_per_atom": 3.7, "band_gap_eV": 0.0, "states_at_fermi_level_per_eV_per_atom": 0.71, "unenhanced_sommerfeld_coefficient_mJ_per_K2_per_mol_of_atoms": 1.67, "density_g_per_cm3": 6.88, "volume_Å3_per_atom": 19.27, "magnetic_order": "ferromagnetic", "kind_of_order_is_decided_in_this_method": false, "net_moment_μB_per_formula_unit": 0.51, "formation_energy_with_spin_orbit_eV_per_atom": -0.344, "band_gap_with_spin_orbit_eV": 0.0, "states_at_fermi_level_with_spin_orbit_per_eV_per_atom": 0.7, "dimensions_of_bonding": 3, "is_polar": false, "nearest_neighbours_Å": {"Ga–Ga": 2.67, "Ti–Sb": 2.79}, "neighbours": {"Ti": "5 Sb (4 at 2.79 and 1 at 3.04 Å) and 4 Ga at 2.85 Å", "Ga": "4 Ga at 2.67 Å and 4 Ti at 2.85 Å", "Sb": "5 Ti (4 at 2.79 and 1 at 3.04 Å)"}, "shortest_distances_of_other_pairs_Å": {"Sb–Sb": 3.47, "Ga–Sb": 3.5, "Ti–Ti": 3.77}, "lowest_mixture_of_other_formulas": [{"formula": "Ti5GaSb3", "space_group": "P6_3/mcm", "share_of_atoms": 0.5, "formation_energy_eV_per_atom": -0.624, "structure_is_from": "OQMD"}, {"formula": "GaSb", "space_group": "F-43m", "share_of_atoms": 0.333, "formation_energy_eV_per_atom": -0.235, "structure_is_from": "the Materials Project"}, {"formula": "TiGa2", "space_group": "I4_1/amd", "share_of_atoms": 0.167, "formation_energy_eV_per_atom": -0.483, "structure_is_from": "the Materials Project"}], "energy_above_that_mixture_meV_per_atom": 127}, "notes_on_the_results": {"notes": ["The magnetic order is undecided, since the lowest states are too close to rank with confidence. DFT often gives a metal weak moments that the real one lacks, so this one's may not be real."]}, "run_times": {"relaxation_and_ground_state": ["The learned potential PET-MAD, first guess at the structure, which DFT may not use (6 atoms): 12 s on 4 vCPUs (AMD EPYC).", "r²SCAN single point, 17 runs: from 3 s (6 atoms, 294 k-points, light settings) to 40 s (6 atoms, 726 k-points, spin-polarised) on 4 vCPUs, summing to 3.7 min.", "r²SCAN single point, 2 runs (12 atoms, spin-polarised): 22 s (192 k-points, light settings) and 23 s (384 k-points) on 16 vCPUs (Intel Xeon).", "r²SCAN relaxation (6 atoms, 300 k-points, 5 steps): 16 s on 4 vCPUs (Intel Xeon).", "r²SCAN relaxation, 4 runs (4 steps): from 8 s (6 atoms, 768 k-points) to 38 s (12 atoms, 384 k-points, spin-polarised) on 16 vCPUs (Intel Xeon), summing to 77 s.", "r²SCAN single point with band energies (6 atoms, 768 k-points, bands at 175 k-points, spin-polarised): 25 s on 16 vCPUs (Intel Xeon).", "r²SCAN single point with density of states (6 atoms, 216 k-points, 1,728-point k-mesh for the density of states, spin-polarised): 7 s on 16 vCPUs (AMD EPYC).", "r²SCAN+SOC single point with density of states (6 atoms, 216 k-points, 1,728-point k-mesh for the density of states): 30 s on 16 vCPUs (Intel Xeon).", "Together these used 66 vCPU-minutes."]}}